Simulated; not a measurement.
{"formula": "HfSiO4", "space_group": "I4_1/amd", "property": "a dopant's or impurity's charge states, levels and formation energy", "of": {"defect": "La on Hf's site"}, "series": ["Guests on Hf's site in HfSiO4 (I4_1/amd)", "La on Hf's site in different crystals"], "results": {"r²SCAN": {"method": {"name": "r²SCAN supercell at one k-point, searched from several starting structures in PBEsol, with more supplied afterwards, corrected for its size, and set against HSE06's band edges, with the energies of the states that are stable or nearly so from a larger supercell of 252 atoms", "program": "VASP 6.6.1 for the supercells and the alignment of the band edges, and our DFT code for the host's permittivities, gap in HSE06 and competing phases, with our own scripts for the search, the relaxations and the size correction", "known_error": "As it's run here, 23 levels of single acceptors were 0.20 eV from measured ones on average, or 48% of their mean depth, and mostly too deep. It gave no value for 1 more, which may be the harder ones. The tests of the method as it's run here weren't blind: the calculation, and our rules for which values count, were refined after results on those cases had been seen, though nothing was fitted to them. With earlier builds and no larger supercell, a blind test missed our pass mark on 15 acceptors, whose depths were 0.20 eV from measured ones on average (75% of the mean depth), and mostly too large. Formation energies were checked only for 8 interstitial 3d metals in Si, and were 0.43 eV (16%) from measured ones on average, and mostly too low.", "formation_energies": "They are VASP's, all raised by 0.02 eV, which is our DFT code's difference from it on single points at a charge of −1, each with its own elements. That is because VASP's PAW files here are lighter."}, "values": {"host_band_gap_in_HSE06_eV": 7.25, "stable_charges": [0, -1], "further_charges_may_be_stable": true, "transition_levels": [{"charges": "0/-1", "above_valence_band_eV": null, "below_conduction_band_eV": null}], "formation_energy_with_fermi_level_at_valence_band_top_eV": {"0": null, "-1": 4.47}, "formation_energy_with_fermi_level_in_mid_gap_eV": 0.85, "growth_for_these_energies": {"favours_the_defect": "most", "chemical_potentials_from_elements_at_0_K_eV": {"La": -8.46, "Hf": -9.45}, "in_equilibrium_with": ["O₂ gas at 1000 K and 1 bar", "solid La₂Si₂O₇ from the Materials Project"]}}, "bader_charges": {"method": "Bader's partition of r²SCAN's density in our DFT code, on VASP's structures and spins, in units of e. They are usually much smaller than formal charges.", "by_the_cell's_charge": {"+1": {"guest": 2.21, "atom_that_it_replaces": 2.81, "nearest_neighbours": [{"element": "O", "count": 8, "mean_charge": -1.37, "in_the_perfect_crystal": -1.53}]}, "−1": {"guest": 2.22, "atom_that_it_replaces": 2.81, "nearest_neighbours": [{"element": "O", "count": 8, "mean_charge": -1.54, "in_the_perfect_crystal": -1.53}]}}}, "second_code": {"method": "Our DFT code repeated the stable states in r²SCAN as single points on VASP's structures and spins, with its own PAW files and its own energies of the elements. It then searched each for a lower electronic state, with the spin free and the atoms held. The structures, the band edges, any change in a larger supercell and any hydrogen-like estimate are taken from the first calculation, so those aren't checked.", "formation_energy_from_the_elements_in_mid_gap": {"VASP_eV": 1.82, "dft_eV": 1.84, "difference_as_percent": 1.0}, "search_by_charge": {"+1": "It found no state more than 0.05 eV lower.", "−1": "It found no state more than 0.05 eV lower."}}}, "HSE06": {"method": {"name": "HSE06 supercell at one k-point, with the atoms relaxed from where r²SCAN left them after a search in PBEsol, and from the structures that were supplied afterwards, and corrected for its size, with r²SCAN's changes of energy in a larger supercell of 252 atoms", "program": "Our DFT code, after the semilocal runs in VASP 6.6.1, with our own scripts for the search, the relaxations and the size correction", "known_error": "As it's run here, 22 levels of single acceptors were 0.12 eV from measured ones on average, or 29% of their mean depth. It gave no value for 2 more, which may be the harder ones. The tests of the method as it's run here weren't blind: the calculation, and our rules for which values count, were refined after results on those cases had been seen, though nothing was fitted to them."}, "values": {"host_band_gap_eV": 7.25, "stable_charges": [0, -1], "further_charges_may_be_stable": true, "transition_levels": [{"charges": "0/-1", "above_valence_band_eV": 0.43, "below_conduction_band_eV": 6.81, "doubt": "Its hole may be widely spread, which in so small a cell makes it too deep"}]}}, "DD-RSH-CAM": {"method": {"name": "DD-RSH-CAM supercell at one k-point, with the atoms relaxed from where r²SCAN left them after a search in PBEsol, and from the structures that were supplied afterwards, and corrected for its size, with r²SCAN's changes of energy in a larger supercell of 252 atoms", "program": "Our DFT code, after the semilocal runs in VASP 6.6.1, with our own scripts for the search, the relaxations and the size correction", "known_error": "As it's run here, 20 levels of single acceptors were 0.53 eV from measured ones on average, or 122% of their mean depth, and mostly too deep. We count that as a miss. It gave no value for 4 more, which may be the harder ones. The tests of the method as it's run here weren't blind: the calculation, and our rules for which values count, were refined after results on those cases had been seen, though nothing was fitted to them."}, "values": {"host_band_gap_eV": 8.89, "stable_charges": [1, -1], "further_charges_may_be_stable": true, "transition_levels": [{"charges": "+1/-1", "above_valence_band_eV": 1.46, "below_conduction_band_eV": 7.43}]}}}, "agreement": "The functionals r²SCAN, HSE06 and DD-RSH-CAM agree that this defect can turn negative (an acceptor level), but not on whether it can also turn positive (a donor level): in r²SCAN and HSE06 it is stable at a charge of 0 and −1; in DD-RSH-CAM at +1 and −1. A level counts here however deep it is, and needn't dope the crystal. In r²SCAN and HSE06 a state at a disputed charge isn't counted, so that difference may not be real. Further charges may be stable in each. No level has a value in two of them. Levels that aren't settled in r²SCAN are left out of this comparison, and may differ more. These results aren't independent: they share the structures that were supplied, the hybrids otherwise start from r²SCAN's structures and spins, or from each other's, and try no other charge, and r²SCAN takes HSE06's band edges. At a charge of +1 their spins differ, with a net moment of 0 μB in r²SCAN, 2 μB in HSE06 and 2 μB in DD-RSH-CAM.", "formation_energy_from_the_elements_in_mid_gap": {"about": "The guest comes from its element at 0 K, and any atom that it replaces returns to its own, so no compound limits their chemical potentials. The Fermi level is in the middle of HSE06's gap, and each method has its own lowest charge there. The elements have r²SCAN's structures and magnetic orders in each method, but for weak moments and moves worth under 0.05 eV, and any change that r²SCAN found in a larger supercell is added in each, unless the notes on HSE06 say otherwise. Unless it's noted otherwise, the r²SCAN and rev-vdW-DF2 values are VASP's, shifted by our DFT code's difference from it on single points in r²SCAN. The HSE06 value comes from the same code and supercells as its levels, with no dispersion forces. The rev-vdW-DF2 value comes from single points in VASP on r²SCAN's structures and spins, at each charge within 0.5 eV of the lowest in r²SCAN. HSE06's and rev-vdW-DF2's formation energies haven't been checked against measurements. HSE06's value rests on elemental Hf and La, and a hybrid is poorly suited to a metal with partly filled d bands.", "r²SCAN": {"program": "VASP, shifted towards our DFT code", "charge": -1, "energy_eV": 1.84}, "HSE06": {"program": "our DFT code", "charge": -1, "energy_eV": 1.71, "by_charge_with_fermi_level_at_valence_band_top_eV": {"0": 4.9, "−1": 5.33}}, "rev-vdW-DF2": {"program": "VASP, shifted towards our DFT code", "charge": -1, "energy_eV": 1.93}, "agreement": {"on_the_sign": "they agree", "spread_eV": 0.22, "spread_as_percent_of_the_mean_size": 12}}, "explaining_quantities": {"about": "These are for the first supercell, and the charges that came out stable, except those whose energy is only an estimate. Each functional relaxes from the last one's structure, and stops once it's predicted to gain under 8 meV more (16 in r²SCAN, after its first step), so distances may be a few hundredths of an Å off its own minimum, or still the last one's. One k-point can split bonds that should be equal, by as much as 6% for a soft centre in a narrow gap, and so a splitting of that size doesn't show a real distortion. A guest's move off its site may be false too. Orbitals are Kohn–Sham ones at the supercell's one k-point, which misses the band edges, and count from that functional's own valence-band top with no correction for the cell's charge, so they aren't transition levels. The nearest atoms needn't all be bonded.", "host_band_edges_on_r²SCAN's_structure_with_the_mean_potentials_aligned": {"r²SCAN": {"valence_band_top_eV": 0.0, "conduction_band_bottom_eV": 5.95}, "HSE06": {"valence_band_top_eV": -0.82, "conduction_band_bottom_eV": 6.43}}, "host_static_permittivity_in_r²SCAN_principal_values": [11.6, 11.6, 11.6], "r²SCAN": {"moments_and_shares": "within VASP's atomic spheres", "nearest_atoms_of_the_replaced_atom_Å": {"O": [2.11, 2.11, 2.11, 2.11, 2.26, 2.26, 2.26, 2.26]}, "by_charge": {"+1": {"is_settled": false, "nearest_atoms_Å": {"O": [2.23, 2.24, 2.35, 2.36, 2.38, 2.45, 2.48, 2.57]}, "guest_off_its_site_Å": 0.24, "largest_move_of_a_host_atom_Å": 0.95, "the_cell's_moment_μB": 0, "highest_filled_orbital": {"eV": -0.05, "percent_on_the_guest": 0}, "lowest_empty_orbital": {"eV": 2.84, "percent_on_the_guest": 0}}, "-1": {"nearest_atoms_Å": {"O": [2.3, 2.3, 2.3, 2.31, 2.47, 2.47, 2.47, 2.47]}, "guest_off_its_site_Å": 0.0, "largest_move_of_a_host_atom_Å": 0.21, "the_cell's_moment_μB": 0, "highest_filled_orbital": {"eV": 0.01, "percent_on_the_guest": 4}, "lowest_empty_orbital": {"eV": 5.93, "percent_on_the_guest": 0}}}}, "HSE06": {"moments_and_shares": "Hirshfeld's and Voronoi's, in our DFT code", "nearest_atoms_of_the_replaced_atom_Å": {"O": [2.12, 2.12, 2.12, 2.12, 2.26, 2.26, 2.26, 2.26]}, "by_charge": {"+1": {"is_settled": false, "nearest_atoms_Å": {"O": [2.3, 2.3, 2.4, 2.4, 2.42, 2.44, 2.45, 2.46]}, "guest_off_its_site_Å": 0.11, "largest_move_of_a_host_atom_Å": 0.53, "the_cell's_moment_μB": 2, "moment_on_the_guest_μB": 0.01, "highest_filled_orbital": {"eV": 0.04, "percent_on_the_guest": 0}, "lowest_empty_orbital": {"eV": 1.73, "percent_on_the_guest": 1}}, "0": {"nearest_atoms_Å": {"O": [2.28, 2.29, 2.29, 2.3, 2.44, 2.44, 2.44, 2.45]}, "guest_off_its_site_Å": 0.01, "largest_move_of_a_host_atom_Å": 0.19, "the_cell's_moment_μB": 1, "moment_on_the_guest_μB": 0.04, "highest_filled_orbital": {"eV": 0.07, "percent_on_the_guest": 4}, "lowest_empty_orbital": {"eV": 0.59, "percent_on_the_guest": 5}}, "-1": {"nearest_atoms_Å": {"O": [2.29, 2.29, 2.29, 2.3, 2.45, 2.46, 2.46, 2.46]}, "guest_off_its_site_Å": 0.01, "largest_move_of_a_host_atom_Å": 0.2, "the_cell's_moment_μB": 0, "highest_filled_orbital": {"eV": 0.08, "percent_on_the_guest": 4}, "lowest_empty_orbital": {"eV": 7.21, "percent_on_the_guest": 0}}}}, "DD-RSH-CAM": {"moments_and_shares": "Hirshfeld's and Voronoi's, in our DFT code", "nearest_atoms_of_the_replaced_atom_Å": {"O": [2.13, 2.13, 2.13, 2.13, 2.26, 2.26, 2.26, 2.26]}, "by_charge": {"+1": {"nearest_atoms_Å": {"O": [2.3, 2.31, 2.43, 2.43, 2.43, 2.44, 2.45, 2.46]}, "guest_off_its_site_Å": 0.1, "largest_move_of_a_host_atom_Å": 0.52, "the_cell's_moment_μB": 2, "moment_on_the_guest_μB": 0.01, "highest_filled_orbital": {"eV": 0.01, "percent_on_the_guest": 0}, "lowest_empty_orbital": {"eV": 3.95, "percent_on_the_guest": 1}}, "-1": {"nearest_atoms_Å": {"O": [2.3, 2.3, 2.31, 2.31, 2.45, 2.45, 2.46, 2.46]}, "guest_off_its_site_Å": 0.01, "largest_move_of_a_host_atom_Å": 0.2, "the_cell's_moment_μB": 0, "highest_filled_orbital": {"eV": 0.08, "percent_on_the_guest": 4}, "lowest_empty_orbital": {"eV": 8.84, "percent_on_the_guest": 0}}}}}, "structure": {"host": {"relaxed_in": "r²SCAN", "relaxed_by": "our DFT code", "origin_choice": 2, "cell": {"a": 6.581, "c": 5.971}, "sites": [["Hf", "4a", 0, 0.75, 0.125], ["Si", "4b", 0, 0.25, 0.375], ["O", "16h", 0, 0.0654, 0.1948]], "starting_structure": "a measured one from the Crystallography Open Database"}, "defect_in_r²SCAN": {"supercell_vectors_Å": [[6.581, -6.581, 5.971], [6.581, 6.581, 5.971], [-6.581, -6.581, 5.971]], "the_16_nearest_atoms_from_the_guest_by_charge_Å": {"+1, not settled": [["O", -2.18, 0.2, -0.43], ["O", 0.3, -2.2, 0.32], ["O", 0.21, 2.33, 0.26], ["O", -1.13, 0.11, 2.07], ["O", 1.96, 0.67, -1.17], ["O", 1.47, 0.1, 1.96], ["O", 0.18, -1.26, -2.13], ["O", 0.88, 1.21, -2.08], ["Si", 0.2, 0.1, 2.99], ["Si", 0.34, -0.08, -3.17], ["Hf", -3.17, 0.14, 1.48], ["Hf", 0.2, -3.26, -1.56], ["Si", 0.22, -3.31, 1.46], ["Si", -3.29, 0.13, -1.58], ["Si", 0.19, 3.45, 1.43], ["O", -3.09, -1.92, 1.02]], "-1": [["O", 0.0, -2.27, 0.37], ["O", 2.27, 0.0, -0.38], ["O", 0.0, 2.27, 0.37], ["O", -2.27, 0.0, -0.37], ["O", 1.29, 0.0, 2.1], ["O", 0.0, -1.29, -2.1], ["O", -1.3, 0.0, 2.1], ["O", 0.0, 1.3, -2.1], ["Si", 0.0, 0.0, 3.06], ["Si", 0.0, 0.0, -3.06], ["Hf", 3.3, 0.0, 1.5], ["Hf", 0.0, -3.3, -1.5], ["Hf", 0.0, 3.3, -1.51], ["Hf", -3.3, 0.0, 1.5], ["Si", 0.0, -3.39, 1.51], ["Si", 3.39, 0.0, -1.52]]}}}, "notes": {"on all the methods": ["Charges from +1 to −1 were calculated, in a supercell of 96 atoms whose images lie 11.1 Å apart. There, at one mean-value k-point, away from Γ, VASP relaxed 42 defect structures with PBEsol, and then, with r²SCAN, the best at each charge that the defect held. A relaxation stops, often at its first step in the second functional, once it is predicted to gain under 4 meV more in the first or 8 meV in the second (16 after its first step), and that gain is counted. One that runs out of steps may have up to 50 meV left. The size correction (after Kumagai and Oba) uses a static permittivity of 11.6. Of the structures in PBEsol, 28 began from random distortions, at charges of +1, 0 and −1, and 17 of these came to no usable end. Where PBEsol left other forms near the best there, the lowest few were relaxed in r²SCAN too. That stage found no clearly lower state that is counted. After all that, one more structure was supplied, since other runs of ours suggested a lower state or a further stable charge. At +1 there was one from a separate search of ours for the same defect, in r²SCAN and HSE06, whose moves of the atoms were copied from a wider supercell. That one was relaxed in r²SCAN in the first supercell and, if it was sound there, in the larger one, which decides. At +1 it gave no clearly lower state that is counted in r²SCAN.", "Only the nearest neighbours are listed, so longer bonds may be left out.", "Every value leaves out spin–orbit coupling, which in r²SCAN hardly changes the host's gap.", "The host was relaxed with its symmetry kept. On a coarser k-mesh that both codes took, VASP's gap with the supercell's PAW files differs from our DFT code's in HSE06 by −0.108 eV (−1.5%), and in DD-RSH-CAM by −0.195 eV (−2.2%). The conduction-band bottom is set by our DFT code's gap, so depths below it from VASP's cells would change by as much against VASP's own.", "DD-RSH-CAM's share of exact exchange comes from the electronic permittivity in r²SCAN, and wasn't made self-consistent. Fitted to the screening in the random-phase approximation on r²SCAN's bands, its inverse range is 1.49 Å⁻¹.", "The search can still miss a lower structure. In 91 settled defects of a random sample, twelve further random starting structures at each charge that they held lowered the least energy at some Fermi level by over 0.1 eV in 11, in r²SCAN's first supercell. The median of those falls was 0.4 eV (17% of the gap), and the largest 1.9 eV. Counting unstable charges too, 27 of 424 states fell by over 0.1 eV. This record's values include no such further random structures.", "To scale any error here, 0.1 eV is 1.4% of this crystal's gap in HSE06. The tests and other runs of ours that the methods' notes cite mostly used earlier builds of the programs."], "on r²SCAN": ["Aligned by the mean electrostatic potential, HSE06's valence-band top lies 0.82 eV below r²SCAN's, and its conduction-band bottom 0.48 eV above r²SCAN's, whose gap is 5.95 eV with the supercell's settings. Unless it is said below, a deep level stays put while those edges move, so its depth changes by that edge's shift.", "With r²SCAN, VASP also relaxed the states that are stable or nearly so in a larger supercell, of 252 atoms whose images lie 14.5 Å apart, and corrected them likewise. That changed their energies by −0.12 eV at +1 and −0.10 eV at −1. The results include those changes, while the structures are the first cell's. Any other charge takes the change of the nearest one that was repeated. Counting from the valence-band top, the first cell alone gave (+1/0) not settled; (0/−1) not settled. A still larger cell might move the formation energy by up to as much again, either way.", "The level (0/−1) isn't settled: at a charge of 0, the search for a trapped hole found, as its lowest, one that has at most a quarter of its orbital on any one atom, and whose depth this method can't give. Such a carrier can still be a small polaron that one atom shares with its neighbours. By r²SCAN or r²SCAN+rVV10, with the self-interaction taken out, most that we examined had over two thirds of their orbital on seven atoms. Whatever that state's energy, the charges +1 and −1 cross 0.18 eV above the valence-band top and 7.06 eV below the conduction-band bottom, so the acceptor level is at least that deep.", "At a charge of −1, it has 8 O at 2.30 to 2.47 Å, where Hf had 8 O at 2.12 to 2.26 Å. At a charge of +1, it has 8 O at 2.23 to 2.57 Å, where Hf had 8 O at 2.12 to 2.26 Å, and one O atom has moved 0.9 Å off its site, and two O have formed a bond of 1.51 Å.", "Where La has a partly filled d or f shell, its levels are less sure, since r²SCAN misplaces such a shell.", "These further numbers aren't settled. A state at a charge of 0 isn't counted, since a carrier might trap itself more deeply. If it is counted, then by r²SCAN's own states, at +1, 0 and −1, the metastable (0/−1) lies 0.13 eV above the valence-band top. A carrier in a wide orbital is counted from its band edge there, and moves with it from r²SCAN to HSE06. The energy of a hole in a wide orbital depends on the cell. At its one k-point, the perfect crystal's highest filled level lies 0.02 eV below the valence-band top. At a charge of 0 the search for a trapped hole found one that is bound by 0.77 eV, but only 19% of it lies on its leading atom. The distortion that traps the hole costs 0.55 eV, so that its light would peak at 5.92 eV.", "Whether a charge more positive than 0 is stable isn't known, since that turns on an energy that this method can't give.", "These numbers aren't settled, and are only for information. With the Fermi level at the valence-band top, the formation energy came out at 4.11 eV at a charge of +1 and 4.26 eV or less at 0. A bound isn't a run's energy, but that of the next charge with a weakly bound carrier added.", "O₂ is taken as no richer than at 1000 K and 1 bar, and all else is at 0 K. With the Fermi level less than 2.78 eV below the conduction-band bottom its energy is below zero, so it would form until it had pushed the Fermi level back.", "HSE06 often makes so wide a gap too narrow, by a few tenths of an eV or, in the widest, by over 2 eV, so levels may lie further from one edge or both than is given, and one just inside the true gap may be missed. The edges' error also passes into the formation energies of charged states, and of those with a shallow or localised carrier.", "The chemical potentials rest on energies at 0 K in r²SCAN, by our DFT code, of the elements, the host and any competing phases, each relaxed within its symmetry and searched for lower magnetic states in small cells. Those phases were picked from lists of known and predicted crystals by earlier calculations and learned potentials' estimates, so one may have been missed. Unmeasured cells that seem to be only the host with a little of the guest weren't counted.", "The formation energy depends only on the difference between the two chemical potentials, and other pairs may give the same.", "This La has no valence electron left to give once the defect's charge is −1, so at +1 the further holes are on the host's atoms."], "on HSE06": ["Our DFT code then relaxed the perfect cell and four of the defect's structures in HSE06, on the same lattice. The perfect cell's atoms moved by up to 0.01 Å, which gained 0.07 eV, and the defect's structures were given the same moves beforehand. The valence-band top and the gap of 7.24 eV are HSE06's by our DFT code for the crystal's own cell, whose atoms were relaxed likewise, but on a k-mesh and with its symmetry kept. That hardly changed the gap.", "A carrier is widely spread in the hybrid. In so small a cell such a hole's exchange with itself and the size correction tend to make its level too deep, and it may really be shallow.", "A charge of +1 isn't counted, since its last carriers may belong to the host, and stay near the defect only in so small a cell. But it may be a real state of the defect.", "At each structure's end our DFT code searched for a lower electronic state, with the net spin free. The atoms were held in that search, so it can miss a state that is lower only once they have moved. For the states that count it found none more than 0.03 eV lower.", "Last, this hybrid relaxed the defect straight from each supplied structure. At +1 that gave the state that counts, whose gain on relaxing is from there.", "With r²SCAN, VASP also relaxed the states that are stable or nearly so in a larger supercell, of 252 atoms whose images lie 14.5 Å apart, and corrected them likewise. That changed their energies by −0.12 eV at +1 and −0.10 eV at −1. HSE06 wasn't run in that cell, and its energies at those charges are given the same changes. Any other charge takes the change of the nearest one that was repeated. But the hybrid's state takes −0.10 eV at +1 instead, which is r²SCAN's change for another of its structures or spins.", "As the Fermi level rises through the gap, the defect's charge seems to go from +1 to 0, then −1. (+1/0) isn't settled, and came out 0.40 eV above the valence-band top and 6.85 eV below the conduction-band bottom. (0/−1) lies 0.43 eV above the valence-band top and 6.81 eV below the conduction-band bottom.", "Counting from the valence-band top, the study from r²SCAN's energies, in the same gap, has (+1/0) not settled; (0/−1) not settled. Not all of that study's levels are settled.", "At a charge of −1, it has 8 O at 2.29 to 2.46 Å, where Hf had 8 O at 2.12 to 2.26 Å. At a charge of 0, with one unpaired electron and 63% of the atoms' spin on four O, it has 8 O at 2.28 to 2.45 Å, where Hf had 8 O at 2.12 to 2.26 Å. At a charge of +1, with two unpaired electrons and 82% of the atoms' spin on four O, it has 8 O at 2.30 to 2.46 Å, where Hf had 8 O at 2.12 to 2.26 Å.", "The defect's own relaxation in HSE06 gained 0.70 eV at +1, 0.10 eV at 0 and 0.03 eV at −1. At a charge of 0 a carrier has a wide orbital, which in so small a cell gains up to 0.13 eV too much by exchange with itself, so it may be bound that much less. At a charge of 0 the hybrid started from a structure that may spread the hole too far in so polar a crystal, so its level may be deeper.", "The following capture's numbers are only for information, and aren't settled, since a carrier has a wide orbital, which so small a cell confines. At a charge of 0 the defect can capture an electron from the conduction-band bottom, which frees 6.81 eV. The atoms then move, by 1.1 amu^½ Å in mass-weighted distance, and give 0.55 eV to phonons, so the emission peaks at 6.27 eV. Of that relaxation, 0.31 eV is the correction for the cell's size, mostly for the ions' polarisation beyond it. The motion and its forces are only those within the cell. By the forces that set off that motion, the phonons' mean energy is 85 meV, and so the Huang–Rhys factor is 6.4. That makes the band 0.51 eV wide at half its height in the cold, and 0.53 eV at 300 K. The two states' parabolas cross 18.0 eV up, which is the classical barrier to capture without light. Any error in HSE06's gap passes into these energies.", "Where La has a partly filled d or f shell, its levels are less sure, since its starting structures and spins come mostly from semilocal functionals, and a hybrid too can misplace such a shell.", "HSE06 often makes so wide a gap too narrow, by a few tenths of an eV or, in the widest, by over 2 eV, so levels may lie further from one edge or both than is given, and one just inside the true gap may be missed.", "The search can miss holes that are trapped on separate anions, and the hybrid was given a further start for them only where its notes say so, on one choice of atoms. So a state with several holes may lie lower than any here, by some tenths of an eV or more, which would move or add levels on the valence band's side."], "on DD-RSH-CAM": ["Our DFT code then relaxed the perfect cell and four of the defect's structures in DD-RSH-CAM, on the same lattice. The perfect cell's atoms moved by up to 0.01 Å, which gained 0.30 eV, and the defect's structures were given the same moves beforehand. The valence-band top and the gap of 8.89 eV are DD-RSH-CAM's by our DFT code for the crystal's own cell, whose atoms were relaxed likewise, but on a k-mesh and with its symmetry kept. That narrowed the gap by 0.03 eV. DD-RSH-CAM's share of exact exchange falls from 100% at short range to 27% at long range, which is the inverse of the crystal's electronic permittivity, and is half way between at 0.3 Å. Where a band edge is made of d levels whose shell isn't full, DD-RSH-CAM's gap can be far too wide: by 1 to 3 eV in the monoxides from MnO to NiO (Liu et al., 2020, J. Phys.: Condens. Matter 32, 015502). In our tests it is 0.7 eV too wide in TiO₂, whose shell is empty, and in LiCoO₂, whose cobalt has no moment, it is 6.5 eV where HSE06 gives 4.2.", "At each structure's end our DFT code searched for a lower electronic state, with the net spin free. The atoms were held in that search, so it can miss a state that is lower only once they have moved. For the states that count it found none more than 0.03 eV lower.", "Last, this hybrid relaxed the defect straight from each supplied structure. At +1 that gave the state that counts, whose gain on relaxing is from there.", "With r²SCAN, VASP also relaxed the states that are stable or nearly so in a larger supercell, of 252 atoms whose images lie 14.5 Å apart, and corrected them likewise. That changed their energies by −0.12 eV at +1 and −0.10 eV at −1. DD-RSH-CAM wasn't run in that cell, and its energies at those charges are given the same changes. Any other charge takes the change of the nearest one that was repeated. But the hybrid's state takes −0.10 eV at +1 instead, which is r²SCAN's change for another of its structures or spins.", "As the Fermi level rises through the gap, the defect's charge goes from +1 to −1. (+1/−1) lies 1.46 eV above the valence-band top and 7.43 eV below the conduction-band bottom. It takes more than one electron at once, but there the charge 0 lies 0.05 eV higher, so near that a negative U isn't shown.", "Counting from the valence-band top, the study from r²SCAN's energies, in HSE06's gap of 7.2 eV, has (+1/0) not settled; (0/−1) not settled. Not all of that study's levels are settled.", "At a charge of −1, it has 8 O at 2.30 to 2.46 Å, where Hf had 8 O at 2.13 to 2.26 Å. At a charge of +1, with two unpaired electrons and 65% of the atoms' spin on two O, it has 8 O at 2.30 to 2.46 Å, where Hf had 8 O at 2.13 to 2.26 Å.", "The defect's own relaxation in DD-RSH-CAM gained 0.70 eV at +1, 0.52 eV at 0 and 0.01 eV at −1.", "The following capture's numbers are only for information, and aren't settled, since one of its two states isn't counted as stable. At a charge of 0 the defect can capture an electron from the conduction-band bottom, which frees 7.48 eV. The atoms then move, by 2.4 amu^½ Å in mass-weighted distance, and give 1.41 eV to phonons, so the emission peaks at 6.07 eV. Of that relaxation, 0.30 eV is the correction for the cell's size, mostly for the ions' polarisation beyond it. The motion and its forces are only those within the cell. By the forces that set off that motion, the phonons' mean energy is 83 meV, and so the Huang–Rhys factor is 17. That makes the band 0.81 eV wide at half its height in the cold, and 0.84 eV at 300 K. The two states' parabolas cross 6.5 eV up, which is the classical barrier to capture without light. Any error in DD-RSH-CAM's gap passes into these energies. This capture is at the level (0/−1), 1.41 eV above the valence-band top and 7.48 eV below the conduction-band bottom. That isn't among the levels above, since the state at a charge of 0 misses being stable by 0.05 eV where it comes nearest. In that state, with one unpaired electron and 87% of the atoms' spin on two O, it has 8 O at 2.30 to 2.45 Å, where Hf had 8 O at 2.13 to 2.26 Å.", "Where La has a partly filled d or f shell, its levels are less sure, since its starting structures and spins come mostly from semilocal functionals, and a hybrid too can misplace such a shell.", "The search can miss holes that are trapped on separate anions, and the hybrid was given a further start for them only where its notes say so, on one choice of atoms. So a state with several holes may lie lower than any here, by some tenths of an eV or more, which would move or add levels on the valence band's side."]}, "run_times": ["HSE06 single point, with a search for lower states, in our DFT code, 2 runs (96 atoms): 339 to 658 s each on 8 vCPUs (AMD EPYC, Intel Xeon).", "HSE06 relaxation, with a search for lower states, in our DFT code, 5 runs (96 atoms): 410 to 8,505 s each on 8 vCPUs (AMD EPYC, Intel Xeon).", "HSE06 band edges of the host in our DFT code (12 atoms): 18 s on 16 vCPUs (AMD EPYC).", "HSE06 relaxation of the host's own cell in our DFT code (12 atoms): 39 s on 8 vCPUs (AMD EPYC).", "HSE06 band edges of the host in our DFT code (12 atoms): 88 s on 8 vCPUs (Intel Xeon).", "DD-RSH-CAM single point, with a search for lower states, in our DFT code, 2 runs (96 atoms): 606 to 839 s each on 8 vCPUs (AMD EPYC, Intel Xeon).", "DD-RSH-CAM relaxation, with a search for lower states, in our DFT code, 5 runs (96 atoms): 620 to 12,216 s each on 8 vCPUs (AMD EPYC, Intel Xeon).", "DD-RSH-CAM band edges of the host in our DFT code (12 atoms): 33 s on 16 vCPUs (AMD EPYC).", "DD-RSH-CAM relaxation of the host's own cell in our DFT code (12 atoms): 637 s on 8 vCPUs (Intel Xeon).", "DD-RSH-CAM band edges of the host in our DFT code (12 atoms): 148 s on 8 vCPUs (Intel Xeon).", "HSE06 single point of a reference in our DFT code, 2 runs (2 to 4 atoms): 61 to 67 s each on 8 vCPUs (AMD EPYC).", "r²SCAN single point, with a search for lower states, in our DFT code, 3 runs (96 atoms): 58 to 314 s each on 8 vCPUs (AMD EPYC, Intel Xeon).", "r²SCAN single point of a reference in our DFT code, 2 runs (2 to 4 atoms): 5 to 7 s each on 8 vCPUs (AMD EPYC)."]}